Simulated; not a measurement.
{"formula": "AlSbTe3", "space_group": "P2_1/m", "property": "relaxed structure and formation energy", "method": {"name": "r²SCAN+rVV10", "program": "dft", "known_error": "On layered crystals in our tests, it missed measured formation enthalpies by 0.08 eV per atom and volumes by 1.9% on average. Its competing phases and elements may have used any of our builds. Put on one zero, their energies agreed within 0.13 meV per atom in nine of ten, but about one magnetic run in fifty ended in another state."}, "notes": ["A learned potential took the relaxation's first steps, and DFT finished it. No distortion of lower symmetry was looked for, except any that an order of spins or orbitals brings, so the crystal may be unstable against one.", "The values with spin–orbit coupling rest on a further run, with no atom moved. All the others leave it out. The states at the Fermi level that it has with the coupling are averaged over about 0.1 eV.", "The hull is built from a list of measured and predicted phases of these elements, in the same method. Most of those were relaxed by a learned potential and then loosely by DFT, which in a few left the potential's cell as it was.", "A label such as Te1 counts that element's sites, in the structure's order.", "The formation energy is relative to fcc Al, rhombohedral Sb and trigonal Te.", "Our list of phases has no other structure of this formula, so none was compared.", "Without spin–orbit coupling, a narrow gap in r²SCAN+rVV10 of a compound of Sb, Te, Hg or Tl can be too wide as well as too narrow."], "caution": "Some of these results are doubtful; see the notes after them.", "values": {"formation_energy_eV_per_atom": -0.214, "energy_above_hull_meV_per_atom": 113, "cohesive_energy_eV_per_atom": 3.02, "band_gap_eV": 0.07, "gap_is_direct": false, "least_direct_gap_eV": 0.13, "density_g_per_cm3": 4.98, "volume_Å3_per_atom": 35.47, "magnetic_order": "none", "formation_energy_with_spin_orbit_eV_per_atom": -0.206, "band_gap_with_spin_orbit_eV": 0.0, "states_at_fermi_level_with_spin_orbit_per_eV_per_atom": 0.05, "dimensions_of_bonding": 2, "is_polar": false, "nearest_neighbours_Å": {"Al–Te": 2.54, "Sb–Te": 2.94}, "neighbours": {"Al": "4 Te (1 at 2.54, 2 at 2.67 and 1 at 2.68 Å) [AlTe₄ tetrahedron, angles 99 to 117°]", "Sb": "6 Te at 2.94 to 3.43 Å [SbTe₆ trigonal prism]", "Te1": "3 Sb (2 at 2.94 and 1 at 3.11 Å)", "Te2": "3 Al (2 at 2.67 and 1 at 2.68 Å)", "Te3": "1 Al at 2.54 Å and 3 Sb (2 at 3.17 and 1 at 3.43 Å)"}, "shortest_distances_of_other_pairs_Å": {"Al–Al": 3.34}, "lowest_mixture_of_other_formulas": [{"formula": "Al2Te3", "space_group": "P2_1/c", "share_of_atoms": 0.5, "formation_energy_eV_per_atom": -0.526, "structure_is_from": "the Materials Project"}, {"formula": "Sb2Te3", "space_group": "R-3m", "share_of_atoms": 0.5, "formation_energy_eV_per_atom": -0.128, "structure_is_from": "the Materials Project"}], "energy_above_that_mixture_meV_per_atom": 113}, "structure": {"cell": {"a": 8.065, "b": 4.054, "c": 10.854, "beta": 92.08}, "sites": [["Al", "2e", 0.046, 0.25, 0.3838], ["Sb", "2e", 0.2884, 0.25, 0.9284], ["Te", "2e", 0.4933, 0.25, 0.1766], ["Te", "2e", 0.7756, 0.25, 0.521], ["Te", "2e", 0.9976, 0.25, 0.1515]], "relaxed_in": "r²SCAN+rVV10", "before_relaxation": {"source": "a calculated one from the Alexandria database", "space_group": "P2_1/m", "cell": {"a": 8.333, "b": 4.109, "c": 11.048, "beta": 93.34}, "sites": [["Al", "2e", 0.0408, 0.25, 0.3826], ["Sb", "2e", 0.286, 0.25, 0.9321], ["Te", "2e", 0.5048, 0.25, 0.1715], ["Te", "2e", 0.7845, 0.25, 0.5214], ["Te", "2e", 0.9961, 0.25, 0.1501]]}}, "notes_on_the_results": {"notes": ["With a gap as narrow as this crystal's, r²SCAN+rVV10 can put the wrong valley lowest, as it does in Ge.", "In a separate calculation of its elastic constants at 0 K, a strain lowered the structure's energy, so it came out mechanically unstable. These values are for it undistorted.", "Through its 4 Te, Al shares edges with 2 Al, and corners with 2 Al (Al–Te–Al 99°) and 3 Sb. Through its 6 Te, Sb shares edges with 6 Sb, and corners with 3 Al.", "The strongest bonds, judged by their lengths, form layers, and the shortest contact between those is Sb–Te at 3.43 Å.", "No moments survive from a start with parallel spins.", "The band gap is indirect, from a point near k = (0.5, 0.11, −0.07) to a point near k = (0.01, 0, −0.28). The least direct gap lies at a point near k = (0.01, 0, −0.39). Here k is in the reciprocal axes of the conventional cell.", "With spin–orbit coupling any gap is at most 0.04 eV."]}, "run_times": {"relaxation_and_ground_state": ["The learned potential PET-MAD, first guess at the structure, which DFT may not use (10 atoms): 9 s on 4 vCPUs (AMD EPYC).", "r²SCAN+rVV10 single point, 4 runs (10 atoms): from 8 s (36 k-points) to 16 s (30 k-points, spin-polarised) on 4 vCPUs (AMD EPYC), summing to 46 s.", "r²SCAN+rVV10 relaxation, 2 runs (10 atoms, 120 k-points): 11 s (2 steps) and 26 s (10 steps) on 16 vCPUs (AMD EPYC).", "r²SCAN+rVV10 single point with band energies, 3 runs (10 atoms, 72 k-points): from 7 s (bands at 26 k-points) to 14 s (bands at 120 k-points) on 16 vCPUs (AMD EPYC), summing to 32 s.", "r²SCAN+rVV10 single point with band energies (10 atoms, 72 k-points, bands at 11 k-points): 19 s on 4 vCPUs (AMD EPYC).", "r²SCAN+rVV10+SOC single point with band energies, 2 runs (10 atoms, 36 k-points): 13 s (bands at 16 k-points) and 18 s (with a search for the band edges over many further k-points) on 16 vCPUs (AMD EPYC).", "r²SCAN+rVV10+SOC single point with density of states (10 atoms, 72 k-points, 576-point k-mesh for the density of states): 3.6 min on 16 vCPUs (AMD EPYC).", "Together these used 90 vCPU-minutes."]}}